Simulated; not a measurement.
{"material": "amorphous Al₀.₇P₀.₃O₁.₃₁N₀.₃₃ on GaN", "family": "amorphous insulators on GaN and silicon carbide", "design": {"channel": "GaN", "host": "Al", "guest": "P", "share": 0.3, "nitrogen": 0.2}, "what": "one periodic stack of amorphous Al₀.₇P₀.₃O₁.₃₁N₀.₃₃ and GaN(0001), with two interfaces", "formula": "Al35Ga120H18N138O72P15", "method": "Quenched from the melt with the learned potential PET-MAD, and partly relaxed in r²SCAN with the channel's inner planes held. The barriers use this stack's line-up, HSE06 edges for the channel, and dielectric-dependent PBE0 edges for the vibrating glass. The channel is two mirrored halves, whose backs are capped with hydrogen and face each other across a gap.", "check_against_measurements": {"summary": "Barriers for holes were compared with 18 photoemission values from three groups, mostly of simple oxides on GaN. A change of insulator within one group's values was 0.63 eV off, against 1.03 eV for predicting no change, but among the metal oxides alone it was hardly better than predicting no change. Barriers for electrons failed the same check (1.6 eV off, no better than no change), and oxynitrides, the interface's own dipole and the other properties are unchecked.", "properties": {"barrier for holes": {"bar": "missed, with an error in a change of 0.63 eV, where 0.5 was allowed and predicting no change gives 1.03", "least_change_taken_as_resolved": "0.65 eV"}}, "failed": {"barrier for electrons": "an error in a change of 1.63 eV, against a bar of 0.50 and 1.60 for predicting no change"}}, "known_limit": "Against 12 measured cases on GaN and SiC, ten of this method's conduction edges were within about 0.8 eV, as often high as low. MgO's was about 3 eV too low, and that of an oxide of Al and Ti 1.5 eV too high. So a change in the barrier for electrons between insulators was no better than predicting none.", "caveats": ["By our own rule, a cell is partly crystallised if its cations' strongest Bragg peak is over half a perfect crystal's. Glassy ones have 0.15 to 0.4 of it, and some lie between.", "The hybrid's gaps of these glasses can miss those of real films by about 2 eV either way. Silica's is 9.9 eV against a measured 8.9 (Afanas'ev and Stesmans, 2000), and MgO's barriers on GaN are 2.3 eV for holes and 0.1 for electrons, against a measured 1.2 and 2.8 (Supardan and colleagues, 2019)."], "against_photoemission": "This very pair wasn't compared. In the check's Al₂O₃ on GaN, the insulator's conduction edge over the channel's valence edge is 0.13 eV above the median of 3 series of measurements (whose values span 0.8 eV), and the barrier for holes is within 0.1 eV of the median of 2 series of measurements (whose values span 0.8 eV). Nitrogen moves the valence edge, and this design may miss by another amount.", "quench_ps": 13.8, "partly_crystallised": false, "strongest_bragg_peak_of_the_cations": 0.246, "barriers_ev": {"electrons": 3.206, "holes": 0.467}, "r2scan_gap_at_one_k_point_ev": 0.755, "largest_force_left_ev_angstrom": 0.108, "structure_from_learned_potential": {"lattice_angstrom": [[9.567, 5.524, 0.0], [-9.567, 5.524, 0.0], [0.0, 0.0, 47.711]], "sites_fractional": [["Ga", 0.9948, 0.4921, 0.5915], ["Ga", 0.1627, 0.8235, 0.5896], ["Ga", 0.0128, 0.0021, 0.5874], ["Ga", 0.1646, 0.3353, 0.5879], ["Ga", 0.3364, 0.6628, 0.587], ["Ga", 0.3346, 0.1666, 0.5872], ["Ga", 0.4974, 0.4972, 0.5855], ["Ga", 0.6703, 0.8401, 0.5883], ["Ga", 0.4995, 0.0008, 0.5841], ["Ga", 0.6691, 0.3318, 0.5875], ["Ga", 0.8321, 0.6671, 0.5862], ["Ga", 0.8411, 0.1667, 0.5913], ["N", 0.1665, 0.6591, 0.576], ["N", 0.328, 0.9946, 0.5744], ["N", 0.1723, 0.1718, 0.5742], ["N", 0.3326, 0.4987, 0.5733], ["N", 0.5002, 0.8333, 0.5743], ["N", 0.502, 0.3321, 0.5743], ["N", 0.6639, 0.6696, 0.5751], ["N", 0.8429, 0.0022, 0.5761], ["N", 0.6731, 0.1652, 0.5753], ["N", 0.8308, 0.4992, 0.5742], ["N", 0.0032, 0.8325, 0.5743], ["N", 0.996, 0.3308, 0.5745], ["Ga", 0.1657, 0.6648, 0.5345], ["Ga", 0.3312, 0.9986, 0.5333], ["Ga", 0.1675, 0.1681, 0.5334], ["Ga", 0.3323, 0.4995, 0.5329], ["Ga", 0.4998, 0.8324, 0.5331], ["Ga", 0.5005, 0.3329, 0.5333], ["Ga", 0.6666, 0.6675, 0.5336], ["Ga", 0.8353, 0.0015, 0.5343], ["Ga", 0.6694, 0.1675, 0.5337], ["Ga", 0.8337, 0.4996, 0.5337], ["Ga", 0.001, 0.8335, 0.5335], ["Ga", 0.9989, 0.3333, 0.5342], ["N", 0.0, 0.5, 0.5202], ["N", 0.1667, 0.8333, 0.5202], ["N", 0.0, 0.0, 0.5202], ["N", 0.1667, 0.3333, 0.5202], ["N", 0.3333, 0.6667, 0.5202], ["N", 0.3333, 0.1667, 0.5202], ["N", 0.5, 0.5, 0.5202], ["N", 0.6667, 0.8333, 0.5202], ["N", 0.5, 0.0, 0.5202], ["N", 0.6667, 0.3333, 0.5202], ["N", 0.8333, 0.6667, 0.5202], ["N", 0.8333, 0.1667, 0.5202], ["Ga", 0.0, 0.5, 0.4792], ["Ga", 0.1667, 0.8333, 0.4792], ["Ga", 0.0, 0.0, 0.4792], ["Ga", 0.1667, 0.3333, 0.4792], ["Ga", 0.3333, 0.6667, 0.4792], ["Ga", 0.3333, 0.1667, 0.4792], ["Ga", 0.5, 0.5, 0.4792], ["Ga", 0.6667, 0.8333, 0.4792], ["Ga", 0.5, 0.0, 0.4792], ["Ga", 0.6667, 0.3333, 0.4792], ["Ga", 0.8333, 0.6667, 0.4792], ["Ga", 0.8333, 0.1667, 0.4792], ["N", 0.1667, 0.6667, 0.4658], ["N", 0.3333, 1.0, 0.4658], ["N", 0.1667, 0.1667, 0.4658], ["N", 0.3333, 0.5, 0.4658], ["N", 0.5, 0.8333, 0.4658], ["N", 0.5, 0.3333, 0.4658], ["N", 0.6667, 0.6667, 0.4658], ["N", 0.8333, 1.0, 0.4658], ["N", 0.6667, 0.1667, 0.4658], ["N", 0.8333, 0.5, 0.4658], ["N", 0.0, 0.8333, 0.4658], ["N", 1.0, 0.3333, 0.4658], ["Ga", 0.1667, 0.6667, 0.4248], ["Ga", 0.3333, 1.0, 0.4248], ["Ga", 0.1667, 0.1667, 0.4248], ["Ga", 0.3333, 0.5, 0.4248], ["Ga", 0.5, 0.8333, 0.4248], ["Ga", 0.5, 0.3333, 0.4248], ["Ga", 0.6667, 0.6667, 0.4248], ["Ga", 0.8333, 1.0, 0.4248], ["Ga", 0.6667, 0.1667, 0.4248], ["Ga", 0.8333, 0.5, 0.4248], ["Ga", 0.0, 0.8333, 0.4248], ["Ga", 1.0, 0.3333, 0.4248], ["N", 0.0, 0.5, 0.4114], ["N", 0.1667, 0.8333, 0.4114], ["N", 0.0, 0.0, 0.4114], ["N", 0.1667, 0.3333, 0.4114], ["N", 0.3333, 0.6667, 0.4114], ["N", 0.3333, 0.1667, 0.4114], ["N", 0.5, 0.5, 0.4114], ["N", 0.6667, 0.8333, 0.4114], ["N", 0.5, 0.0, 0.4114], ["N", 0.6667, 0.3333, 0.4114], ["N", 0.8333, 0.6667, 0.4114], ["N", 0.8333, 0.1667, 0.4114], ["Ga", 0.0, 0.5, 0.3703], ["Ga", 0.1667, 0.8333, 0.3703], ["Ga", 0.0, 0.0, 0.3703], ["Ga", 0.1667, 0.3333, 0.3703], ["Ga", 0.3333, 0.6667, 0.3703], ["Ga", 0.3333, 0.1667, 0.3703], ["Ga", 0.5, 0.5, 0.3703], ["Ga", 0.6667, 0.8333, 0.3703], ["Ga", 0.5, 0.0, 0.3703], ["Ga", 0.6667, 0.3333, 0.3703], ["Ga", 0.8333, 0.6667, 0.3703], ["Ga", 0.8333, 0.1667, 0.3703], ["N", 0.1667, 0.6667, 0.3569], ["N", 0.3333, 1.0, 0.3569], ["N", 0.1667, 0.1667, 0.3569], ["N", 0.3333, 0.5, 0.3569], ["N", 0.5, 0.8333, 0.3569], ["N", 0.5, 0.3333, 0.3569], ["N", 0.6667, 0.6667, 0.3569], ["N", 0.8333, 1.0, 0.3569], ["N", 0.6667, 0.1667, 0.3569], ["N", 0.8333, 0.5, 0.3569], ["N", 0.0, 0.8333, 0.3569], ["N", 1.0, 0.3333, 0.3569], ["H", 0.3333, 1.0, 0.3355], ["H", 0.1667, 0.1667, 0.3355], ["H", 0.3333, 0.5, 0.3355], ["H", 0.5, 0.8333, 0.3355], ["H", 0.6667, 0.6667, 0.3355], ["H", 0.6667, 0.1667, 0.3355], ["H", 0.8333, 0.5, 0.3355], ["H", 0.0, 0.8333, 0.3355], ["H", 1.0, 0.3333, 0.3355], ["Ga", 0.9978, 0.5003, 0.9996], ["Ga", 0.1768, 0.8364, 0.9983], ["Ga", 0.0025, 0.0037, 0.0004], ["Ga", 0.1667, 0.338, 0.0005], ["Ga", 0.3431, 0.6807, 0.9955], ["Ga", 0.3261, 0.1708, 0.0018], ["Ga", 0.5039, 0.5044, 0.0023], ["Ga", 0.6726, 0.8429, 0.9987], ["Ga", 0.5018, 0.0097, 0.0011], ["Ga", 0.6654, 0.339, 0.001], ["Ga", 0.836, 0.668, 0.0023], ["Ga", 0.8321, 0.1659, 0.0021], ["N", 0.1702, 0.6662, 0.0116], ["N", 0.3326, 0.0056, 0.0139], ["N", 0.1634, 0.1713, 0.0147], ["N", 0.338, 0.5094, 0.0108], ["N", 0.5063, 0.8429, 0.0129], ["N", 0.4956, 0.3364, 0.0149], ["N", 0.6685, 0.6729, 0.013], ["N", 0.8354, 0.9999, 0.0144], ["N", 0.6678, 0.1735, 0.0138], ["N", 0.8343, 0.5009, 0.0147], ["N", 0.0068, 0.8358, 0.0117], ["N", 0.0002, 0.3364, 0.0139], ["Ga", 0.1676, 0.6665, 0.0534], ["Ga", 0.3329, 0.0002, 0.0547], ["Ga", 0.1661, 0.1672, 0.0551], ["Ga", 0.3336, 0.502, 0.0538], ["Ga", 0.5008, 0.8342, 0.0539], ["Ga", 0.4994, 0.3333, 0.0554], ["Ga", 0.6671, 0.6683, 0.0547], ["Ga", 0.8333, 0.9994, 0.0549], ["Ga", 0.6665, 0.1673, 0.0548], ["Ga", 0.8339, 0.4994, 0.0551], ["Ga", 0.0022, 0.8343, 0.054], ["Ga", 0.0001, 0.334, 0.0546], ["N", 0.0, 0.5, 0.0679], ["N", 0.1667, 0.8333, 0.0679], ["N", 0.0, 0.0, 0.0679], ["N", 0.1667, 0.3333, 0.0679], ["N", 0.3333, 0.6667, 0.0679], ["N", 0.3333, 0.1667, 0.0679], ["N", 0.5, 0.5, 0.0679], ["N", 0.6667, 0.8333, 0.0679], ["N", 0.5, 0.0, 0.0679], ["N", 0.6667, 0.3333, 0.0679], ["N", 0.8333, 0.6667, 0.0679], ["N", 0.8333, 0.1667, 0.0679], ["Ga", 0.0, 0.5, 0.1089], ["Ga", 0.1667, 0.8333, 0.1089], ["Ga", 0.0, 0.0, 0.1089], ["Ga", 0.1667, 0.3333, 0.1089], ["Ga", 0.3333, 0.6667, 0.1089], ["Ga", 0.3333, 0.1667, 0.1089], ["Ga", 0.5, 0.5, 0.1089], ["Ga", 0.6667, 0.8333, 0.1089], ["Ga", 0.5, 0.0, 0.1089], ["Ga", 0.6667, 0.3333, 0.1089], ["Ga", 0.8333, 0.6667, 0.1089], ["Ga", 0.8333, 0.1667, 0.1089], ["N", 0.1667, 0.6667, 0.1223], ["N", 0.3333, 1.0, 0.1223], ["N", 0.1667, 0.1667, 0.1223], ["N", 0.3333, 0.5, 0.1223], ["N", 0.5, 0.8333, 0.1223], ["N", 0.5, 0.3333, 0.1223], ["N", 0.6667, 0.6667, 0.1223], ["N", 0.8333, 1.0, 0.1223], ["N", 0.6667, 0.1667, 0.1223], ["N", 0.8333, 0.5, 0.1223], ["N", 0.0, 0.8333, 0.1223], ["N", 1.0, 0.3333, 0.1223], ["Ga", 0.1667, 0.6667, 0.1633], ["Ga", 0.3333, 1.0, 0.1633], ["Ga", 0.1667, 0.1667, 0.1633], ["Ga", 0.3333, 0.5, 0.1633], ["Ga", 0.5, 0.8333, 0.1633], ["Ga", 0.5, 0.3333, 0.1633], ["Ga", 0.6667, 0.6667, 0.1633], ["Ga", 0.8333, 1.0, 0.1633], ["Ga", 0.6667, 0.1667, 0.1633], ["Ga", 0.8333, 0.5, 0.1633], ["Ga", 0.0, 0.8333, 0.1633], ["Ga", 1.0, 0.3333, 0.1633], ["N", 0.0, 0.5, 0.1767], ["N", 0.1667, 0.8333, 0.1767], ["N", 0.0, 0.0, 0.1767], ["N", 0.1667, 0.3333, 0.1767], ["N", 0.3333, 0.6667, 0.1767], ["N", 0.3333, 0.1667, 0.1767], ["N", 0.5, 0.5, 0.1767], ["N", 0.6667, 0.8333, 0.1767], ["N", 0.5, 0.0, 0.1767], ["N", 0.6667, 0.3333, 0.1767], ["N", 0.8333, 0.6667, 0.1767], ["N", 0.8333, 0.1667, 0.1767], ["Ga", 0.0, 0.5, 0.2177], ["Ga", 0.1667, 0.8333, 0.2177], ["Ga", 0.0, 0.0, 0.2177], ["Ga", 0.1667, 0.3333, 0.2177], ["Ga", 0.3333, 0.6667, 0.2177], ["Ga", 0.3333, 0.1667, 0.2177], ["Ga", 0.5, 0.5, 0.2177], ["Ga", 0.6667, 0.8333, 0.2177], ["Ga", 0.5, 0.0, 0.2177], ["Ga", 0.6667, 0.3333, 0.2177], ["Ga", 0.8333, 0.6667, 0.2177], ["Ga", 0.8333, 0.1667, 0.2177], ["N", 0.1667, 0.6667, 0.2312], ["N", 0.3333, 1.0, 0.2312], ["N", 0.1667, 0.1667, 0.2312], ["N", 0.3333, 0.5, 0.2312], ["N", 0.5, 0.8333, 0.2312], ["N", 0.5, 0.3333, 0.2312], ["N", 0.6667, 0.6667, 0.2312], ["N", 0.8333, 1.0, 0.2312], ["N", 0.6667, 0.1667, 0.2312], ["N", 0.8333, 0.5, 0.2312], ["N", 0.0, 0.8333, 0.2312], ["N", 1.0, 0.3333, 0.2312], ["H", 0.3333, 1.0, 0.2525], ["H", 0.1667, 0.1667, 0.2525], ["H", 0.3333, 0.5, 0.2525], ["H", 0.5, 0.8333, 0.2525], ["H", 0.6667, 0.6667, 0.2525], ["H", 0.6667, 0.1667, 0.2525], ["H", 0.8333, 0.5, 0.2525], ["H", 0.0, 0.8333, 0.2525], ["H", 1.0, 0.3333, 0.2525], ["O", 0.3367, 0.6985, 0.7676], ["Al", 0.466, 0.1859, 0.9492], ["O", 0.0437, 0.6469, 0.9127], ["O", 0.7459, 0.5009, 0.9213], ["Al", 0.1464, 0.1732, 0.9437], ["P", 0.681, 0.5045, 0.9497], ["Al", 0.9471, 0.6227, 0.6443], ["N", 0.3767, 0.8305, 0.6705], ["N", 0.8958, 0.7091, 0.7706], ["Al", 0.1914, 0.363, 0.7425], ["O", 0.97, 0.46, 0.9611], ["Al", 0.9775, 0.3056, 0.9482], ["O", 0.7575, 0.3029, 0.676], ["O", 0.0082, 0.2541, 0.7391], ["O", 0.1496, 0.3598, 0.6243], ["O", 0.8353, 0.6772, 0.6243], ["Al", 0.8976, 0.2391, 0.7692], ["P", 0.4208, 0.829, 0.7019], ["O", 0.3346, 0.5917, 0.8702], ["Al", 0.6001, 0.704, 0.7274], ["P", 0.0646, 0.7443, 0.888], ["Al", 0.8574, 0.009, 0.9424], ["O", 0.9896, 0.1776, 0.926], ["O", 0.6713, 0.892, 0.6254], ["O", 0.2212, 0.3124, 0.8373], ["Al", 0.4658, 0.6784, 0.7842], ["Al", 0.2107, 0.8231, 0.6608], ["Al", 0.9015, 0.9067, 0.6979], ["N", 0.3434, 0.1422, 0.6279], ["O", 0.5673, 0.5546, 0.9527], ["N", 0.2879, 0.9399, 0.8294], ["O", 0.4776, 0.0309, 0.9621], ["P", 0.893, 0.7493, 0.8025], ["P", 0.1967, 0.0834, 0.6464], ["Al", 0.7253, 0.8879, 0.8887], ["O", 0.8136, 0.6203, 0.9649], ["O", 0.7513, 0.7745, 0.7107], ["O", 0.2892, 0.7775, 0.721], ["O", 0.4382, 0.2881, 0.7539], ["Al", 0.7515, 0.6959, 0.6549], ["O", 0.7855, 0.9126, 0.8534], ["O", 0.5212, 0.5276, 0.7365], ["O", 0.3278, 0.4976, 0.6662], ["N", 0.0944, 0.6751, 0.7521], ["Al", 0.9188, 0.2145, 0.7071], ["O", 0.8585, 0.1664, 0.6319], ["O", 0.0673, 0.6832, 0.6766], ["P", 0.919, 0.9935, 0.8342], ["P", 0.3248, 0.0939, 0.8331], ["Al", 0.6349, 0.1235, 0.6885], ["O", 0.8437, 0.5154, 0.7232], ["O", 0.4829, 0.7377, 0.7083], ["O", 0.9393, 0.76, 0.8818], ["O", 0.7399, 0.0471, 0.8991], ["O", 0.8576, 0.8765, 0.6608], ["Al", 0.6006, 0.6399, 0.824], ["Al", 0.7221, 0.4286, 0.694], ["O", 0.6105, 0.2699, 0.6253], ["Al", 0.3469, 0.2547, 0.892], ["O", 0.4489, 0.5268, 0.8029], ["P", 0.3689, 0.8618, 0.9452], ["O", 0.1463, 0.3242, 0.9619], ["O", 0.4988, 0.0831, 0.7651], ["O", 0.1654, 0.9066, 0.8968], ["O", 0.2234, 0.6908, 0.8189], ["Al", 0.3661, 0.1182, 0.7702], ["O", 0.7527, 0.6378, 0.8167], ["O", 0.5512, 0.5814, 0.8577], ["N", 0.4069, 0.7431, 0.9572], ["O", 0.0339, 0.2489, 0.8736], ["O", 0.8893, 0.389, 0.7728], ["O", 0.6576, 0.0025, 0.6683], ["P", 0.1613, 0.7817, 0.8301], ["O", 0.5887, 0.7858, 0.8111], ["N", 0.3932, 0.9001, 0.9141], ["O", 0.076, 0.027, 0.6253], ["O", 0.0081, 0.842, 0.7153], ["O", 0.2306, 0.8321, 0.9609], ["N", 0.7544, 0.0623, 0.7712], ["O", 0.1321, 0.7755, 0.6273], ["N", 0.9398, 0.471, 0.6285], ["O", 0.0389, 0.0052, 0.8536], ["Al", 0.8982, 0.2005, 0.8973], ["N", 0.02, 0.7623, 0.8201], ["O", 0.0085, 0.0213, 0.9619], ["Al", 0.3572, 0.0186, 0.8949], ["O", 0.0722, 0.42, 0.8374], ["O", 0.0172, 0.3275, 0.6776], ["O", 0.906, 0.0665, 0.6914], ["N", 0.1378, 0.7087, 0.8631], ["N", 0.8048, 0.5892, 0.6738], ["O", 0.8371, 0.1498, 0.9642], ["O", 0.5185, 0.9798, 0.714], ["Al", 0.0318, 0.9616, 0.8905], ["P", 0.4508, 0.3732, 0.728], ["Al", 0.91, 0.5436, 0.759], ["O", 0.876, 0.9214, 0.9103], ["O", 0.4583, 0.4765, 0.6241], ["Al", 0.5514, 0.7184, 0.9403], ["O", 0.3002, 0.3325, 0.7188], ["O", 0.5431, 0.3567, 0.7055], ["O", 0.1929, 0.9743, 0.6667], ["P", 0.0684, 0.2796, 0.8421], ["N", 0.3618, 0.1427, 0.8646], ["O", 0.4833, 0.0055, 0.6249], ["Al", 0.8952, 0.3266, 0.6508], ["O", 0.3087, 0.1795, 0.9625], ["O", 0.1994, 0.993, 0.7609], ["N", 0.3516, 0.1921, 0.8073], ["O", 0.4386, 0.1857, 0.9136], ["P", 0.4385, 0.5741, 0.6439], ["O", 0.6122, 0.7692, 0.7612], ["N", 0.5637, 0.7158, 0.9018], ["Al", 0.6265, 0.0709, 0.7482], ["Al", 0.8076, 0.0064, 0.6531], ["Al", 0.9077, 0.4958, 0.9276], ["Al", 0.7286, 0.9026, 0.786], ["P", 0.4848, 0.1434, 0.6379], ["O", 0.9086, 0.3467, 0.915], ["O", 0.1957, 0.1978, 0.6641], ["O", 0.1996, 0.5224, 0.7323], ["P", 0.2234, 0.6596, 0.745], ["O", 0.2131, 0.3447, 0.7771], ["O", 0.7017, 0.8549, 0.9586], ["O", 0.5783, 0.665, 0.6587], ["O", 0.7484, 0.1781, 0.7195], ["O", 0.4023, 0.4363, 0.8966], ["Al", 0.9419, 0.6692, 0.7013], ["N", 0.9539, 0.1488, 0.8245], ["P", 0.4617, 0.5835, 0.882], ["N", 0.8856, 0.9005, 0.8052], ["O", 0.1802, 0.1395, 0.9081], ["O", 0.4088, 0.6815, 0.6268], ["Al", 0.3135, 0.3426, 0.8041], ["Al", 0.1987, 0.5876, 0.8496], ["Al", 0.5229, 0.8798, 0.6446], ["O", 0.4927, 0.1294, 0.6692], ["Al", 0.1674, 0.3411, 0.6591], ["Al", 0.0677, 0.8334, 0.7512], ["N", 0.6187, 0.3499, 0.9631]]}, "structure_after_r2scan": {"lattice_angstrom": [[9.567, 5.524, 0.0], [-9.567, 5.524, 0.0], [0.0, 0.0, 47.711]], "sites_fractional": [["Ga", 0.9938, 0.4887, 0.5919], ["Ga", 0.1619, 0.8203, 0.59], ["Ga", 0.0119, 0.9994, 0.5877], ["Ga", 0.1637, 0.3324, 0.5882], ["Ga", 0.3354, 0.6601, 0.5873], ["Ga", 0.3337, 0.1637, 0.5877], ["Ga", 0.4965, 0.4945, 0.5857], ["Ga", 0.6692, 0.8372, 0.5887], ["Ga", 0.4987, 0.9981, 0.5846], ["Ga", 0.6692, 0.3293, 0.5881], ["Ga", 0.8313, 0.6644, 0.5872], ["Ga", 0.8403, 0.1635, 0.5919], ["N", 0.1658, 0.6564, 0.5759], ["N", 0.3276, 0.9925, 0.5745], ["N", 0.1719, 0.1691, 0.5744], ["N", 0.3317, 0.4963, 0.5734], ["N", 0.4994, 0.8309, 0.5744], ["N", 0.5014, 0.3294, 0.5745], ["N", 0.6635, 0.667, 0.5753], ["N", 0.842, 0.9997, 0.5762], ["N", 0.6723, 0.1625, 0.5754], ["N", 0.8303, 0.4971, 0.5745], ["N", 0.0021, 0.8295, 0.5746], ["N", 0.9952, 0.3275, 0.5747], ["Ga", 0.1657, 0.6645, 0.5347], ["Ga", 0.3311, 0.9984, 0.5337], ["Ga", 0.1675, 0.1678, 0.5337], ["Ga", 0.3321, 0.4993, 0.5332], ["Ga", 0.4997, 0.8323, 0.5334], ["Ga", 0.5004, 0.3325, 0.5336], ["Ga", 0.6667, 0.6673, 0.5339], ["Ga", 0.8352, 0.0014, 0.5346], ["Ga", 0.6694, 0.1672, 0.534], ["Ga", 0.8335, 0.4995, 0.5341], ["Ga", 0.0008, 0.833, 0.5339], ["Ga", 0.9986, 0.3329, 0.5345], ["N", 0.0, 0.5, 0.5202], ["N", 0.1667, 0.8333, 0.5202], ["N", 0.0, 0.0, 0.5202], ["N", 0.1667, 0.3333, 0.5202], ["N", 0.3333, 0.6667, 0.5202], ["N", 0.3333, 0.1667, 0.5202], ["N", 0.5, 0.5, 0.5202], ["N", 0.6667, 0.8333, 0.5202], ["N", 0.5, 0.0, 0.5202], ["N", 0.6667, 0.3333, 0.5202], ["N", 0.8333, 0.6667, 0.5202], ["N", 0.8333, 0.1667, 0.5202], ["Ga", 0.0, 0.5, 0.4792], ["Ga", 0.1667, 0.8333, 0.4792], ["Ga", 0.0, 0.0, 0.4792], ["Ga", 0.1667, 0.3333, 0.4792], ["Ga", 0.3333, 0.6667, 0.4792], ["Ga", 0.3333, 0.1667, 0.4792], ["Ga", 0.5, 0.5, 0.4792], ["Ga", 0.6667, 0.8333, 0.4792], ["Ga", 0.5, 0.0, 0.4792], ["Ga", 0.6667, 0.3333, 0.4792], ["Ga", 0.8333, 0.6667, 0.4792], ["Ga", 0.8333, 0.1667, 0.4792], ["N", 0.1667, 0.6667, 0.4658], ["N", 0.3333, 1.0, 0.4658], ["N", 0.1667, 0.1667, 0.4658], ["N", 0.3333, 0.5, 0.4658], ["N", 0.5, 0.8333, 0.4658], ["N", 0.5, 0.3333, 0.4658], ["N", 0.6667, 0.6667, 0.4658], ["N", 0.8333, 1.0, 0.4658], ["N", 0.6667, 0.1667, 0.4658], ["N", 0.8333, 0.5, 0.4658], ["N", 0.0, 0.8333, 0.4658], ["N", 1.0, 0.3333, 0.4658], ["Ga", 0.1667, 0.6667, 0.4248], ["Ga", 0.3333, 1.0, 0.4248], ["Ga", 0.1667, 0.1667, 0.4248], ["Ga", 0.3333, 0.5, 0.4248], ["Ga", 0.5, 0.8333, 0.4248], ["Ga", 0.5, 0.3333, 0.4248], ["Ga", 0.6667, 0.6667, 0.4248], ["Ga", 0.8333, 1.0, 0.4248], ["Ga", 0.6667, 0.1667, 0.4248], ["Ga", 0.8333, 0.5, 0.4248], ["Ga", 0.0, 0.8333, 0.4248], ["Ga", 1.0, 0.3333, 0.4248], ["N", 0.0, 0.5, 0.4114], ["N", 0.1667, 0.8333, 0.4114], ["N", 0.0, 0.0, 0.4114], ["N", 0.1667, 0.3333, 0.4114], ["N", 0.3333, 0.6667, 0.4114], ["N", 0.3333, 0.1667, 0.4114], ["N", 0.5, 0.5, 0.4114], ["N", 0.6667, 0.8333, 0.4114], ["N", 0.5, 0.0, 0.4114], ["N", 0.6667, 0.3333, 0.4114], ["N", 0.8333, 0.6667, 0.4114], ["N", 0.8333, 0.1667, 0.4114], ["Ga", 0.0, 0.5, 0.3703], ["Ga", 0.1667, 0.8333, 0.3703], ["Ga", 0.0, 0.0, 0.3703], ["Ga", 0.1667, 0.3333, 0.3703], ["Ga", 0.3333, 0.6667, 0.3703], ["Ga", 0.3333, 0.1667, 0.3703], ["Ga", 0.5, 0.5, 0.3703], ["Ga", 0.6667, 0.8333, 0.3703], ["Ga", 0.5, 0.0, 0.3703], ["Ga", 0.6667, 0.3333, 0.3703], ["Ga", 0.8333, 0.6667, 0.3703], ["Ga", 0.8333, 0.1667, 0.3703], ["N", 0.1667, 0.6667, 0.3569], ["N", 0.3333, 1.0, 0.3569], ["N", 0.1667, 0.1667, 0.3569], ["N", 0.3333, 0.5, 0.3569], ["N", 0.5, 0.8333, 0.3569], ["N", 0.5, 0.3333, 0.3569], ["N", 0.6667, 0.6667, 0.3569], ["N", 0.8333, 1.0, 0.3569], ["N", 0.6667, 0.1667, 0.3569], ["N", 0.8333, 0.5, 0.3569], ["N", 0.0, 0.8333, 0.3569], ["N", 1.0, 0.3333, 0.3569], ["H", 0.3333, 1.0, 0.3355], ["H", 0.1667, 0.1667, 0.3355], ["H", 0.3333, 0.5, 0.3355], ["H", 0.5, 0.8333, 0.3355], ["H", 0.6667, 0.6667, 0.3355], ["H", 0.6667, 0.1667, 0.3355], ["H", 0.8333, 0.5, 0.3355], ["H", 0.0, 0.8333, 0.3355], ["H", 1.0, 0.3333, 0.3355], ["Ga", 0.9965, 0.5, 0.9993], ["Ga", 0.1753, 0.8365, 0.9981], ["Ga", 0.0003, 0.0036, 0.9997], ["Ga", 0.1663, 0.338, 0.0002], ["Ga", 0.341, 0.6794, 0.9957], ["Ga", 0.325, 0.1709, 0.0015], ["Ga", 0.5042, 0.5048, 0.9998], ["Ga", 0.6718, 0.8424, 0.9985], ["Ga", 0.5004, 0.0081, 0.0011], ["Ga", 0.6635, 0.3375, 0.0012], ["Ga", 0.8344, 0.6676, 0.0022], ["Ga", 0.8314, 0.1658, 0.0017], ["N", 0.1688, 0.6664, 0.0117], ["N", 0.3317, 0.0054, 0.014], ["N", 0.1618, 0.1706, 0.0145], ["N", 0.3381, 0.5091, 0.0106], ["N", 0.5052, 0.8422, 0.0129], ["N", 0.4945, 0.3374, 0.0146], ["N", 0.6673, 0.6725, 0.0129], ["N", 0.8342, 1.0, 0.0143], ["N", 0.6666, 0.1723, 0.0138], ["N", 0.8332, 0.5004, 0.0146], ["N", 0.0054, 0.8359, 0.0115], ["N", 0.9996, 0.3365, 0.0138], ["Ga", 0.1673, 0.6664, 0.0533], ["Ga", 0.3327, 0.0003, 0.0545], ["Ga", 0.1658, 0.1671, 0.0548], ["Ga", 0.3342, 0.5019, 0.0533], ["Ga", 0.5009, 0.8343, 0.0538], ["Ga", 0.499, 0.3339, 0.055], ["Ga", 0.6663, 0.6678, 0.0543], ["Ga", 0.8332, 0.9993, 0.0546], ["Ga", 0.6665, 0.1672, 0.0547], ["Ga", 0.8338, 0.4994, 0.0549], ["Ga", 0.0019, 0.8343, 0.0537], ["Ga", 0.0001, 0.334, 0.0544], ["N", 0.0, 0.5, 0.0679], ["N", 0.1667, 0.8333, 0.0679], ["N", 0.0, 0.0, 0.0679], ["N", 0.1667, 0.3333, 0.0679], ["N", 0.3333, 0.6667, 0.0679], ["N", 0.3333, 0.1667, 0.0679], ["N", 0.5, 0.5, 0.0679], ["N", 0.6667, 0.8333, 0.0679], ["N", 0.5, 0.0, 0.0679], ["N", 0.6667, 0.3333, 0.0679], ["N", 0.8333, 0.6667, 0.0679], ["N", 0.8333, 0.1667, 0.0679], ["Ga", 0.0, 0.5, 0.1089], ["Ga", 0.1667, 0.8333, 0.1089], ["Ga", 0.0, 0.0, 0.1089], ["Ga", 0.1667, 0.3333, 0.1089], ["Ga", 0.3333, 0.6667, 0.1089], ["Ga", 0.3333, 0.1667, 0.1089], ["Ga", 0.5, 0.5, 0.1089], ["Ga", 0.6667, 0.8333, 0.1089], ["Ga", 0.5, 0.0, 0.1089], ["Ga", 0.6667, 0.3333, 0.1089], ["Ga", 0.8333, 0.6667, 0.1089], ["Ga", 0.8333, 0.1667, 0.1089], ["N", 0.1667, 0.6667, 0.1223], ["N", 0.3333, 1.0, 0.1223], ["N", 0.1667, 0.1667, 0.1223], ["N", 0.3333, 0.5, 0.1223], ["N", 0.5, 0.8333, 0.1223], ["N", 0.5, 0.3333, 0.1223], ["N", 0.6667, 0.6667, 0.1223], ["N", 0.8333, 1.0, 0.1223], ["N", 0.6667, 0.1667, 0.1223], ["N", 0.8333, 0.5, 0.1223], ["N", 0.0, 0.8333, 0.1223], ["N", 1.0, 0.3333, 0.1223], ["Ga", 0.1667, 0.6667, 0.1633], ["Ga", 0.3333, 1.0, 0.1633], ["Ga", 0.1667, 0.1667, 0.1633], ["Ga", 0.3333, 0.5, 0.1633], ["Ga", 0.5, 0.8333, 0.1633], ["Ga", 0.5, 0.3333, 0.1633], ["Ga", 0.6667, 0.6667, 0.1633], ["Ga", 0.8333, 1.0, 0.1633], ["Ga", 0.6667, 0.1667, 0.1633], ["Ga", 0.8333, 0.5, 0.1633], ["Ga", 0.0, 0.8333, 0.1633], ["Ga", 1.0, 0.3333, 0.1633], ["N", 0.0, 0.5, 0.1767], ["N", 0.1667, 0.8333, 0.1767], ["N", 0.0, 0.0, 0.1767], ["N", 0.1667, 0.3333, 0.1767], ["N", 0.3333, 0.6667, 0.1767], ["N", 0.3333, 0.1667, 0.1767], ["N", 0.5, 0.5, 0.1767], ["N", 0.6667, 0.8333, 0.1767], ["N", 0.5, 0.0, 0.1767], ["N", 0.6667, 0.3333, 0.1767], ["N", 0.8333, 0.6667, 0.1767], ["N", 0.8333, 0.1667, 0.1767], ["Ga", 0.0, 0.5, 0.2177], ["Ga", 0.1667, 0.8333, 0.2177], ["Ga", 0.0, 0.0, 0.2177], ["Ga", 0.1667, 0.3333, 0.2177], ["Ga", 0.3333, 0.6667, 0.2177], ["Ga", 0.3333, 0.1667, 0.2177], ["Ga", 0.5, 0.5, 0.2177], ["Ga", 0.6667, 0.8333, 0.2177], ["Ga", 0.5, 0.0, 0.2177], ["Ga", 0.6667, 0.3333, 0.2177], ["Ga", 0.8333, 0.6667, 0.2177], ["Ga", 0.8333, 0.1667, 0.2177], ["N", 0.1667, 0.6667, 0.2312], ["N", 0.3333, 1.0, 0.2312], ["N", 0.1667, 0.1667, 0.2312], ["N", 0.3333, 0.5, 0.2312], ["N", 0.5, 0.8333, 0.2312], ["N", 0.5, 0.3333, 0.2312], ["N", 0.6667, 0.6667, 0.2312], ["N", 0.8333, 1.0, 0.2312], ["N", 0.6667, 0.1667, 0.2312], ["N", 0.8333, 0.5, 0.2312], ["N", 0.0, 0.8333, 0.2312], ["N", 1.0, 0.3333, 0.2312], ["H", 0.3333, 1.0, 0.2525], ["H", 0.1667, 0.1667, 0.2525], ["H", 0.3333, 0.5, 0.2525], ["H", 0.5, 0.8333, 0.2525], ["H", 0.6667, 0.6667, 0.2525], ["H", 0.6667, 0.1667, 0.2525], ["H", 0.8333, 0.5, 0.2525], ["H", 0.0, 0.8333, 0.2525], ["H", 1.0, 0.3333, 0.2525], ["O", 0.3314, 0.6829, 0.7682], ["Al", 0.4626, 0.1813, 0.9492], ["O", 0.0352, 0.641, 0.9129], ["O", 0.7364, 0.4978, 0.9214], ["Al", 0.1409, 0.1699, 0.9432], ["P", 0.6761, 0.4993, 0.9503], ["Al", 0.9387, 0.6095, 0.6455], ["N", 0.3725, 0.8202, 0.6711], ["N", 0.8912, 0.6967, 0.7717], ["Al", 0.1856, 0.3501, 0.7436], ["O", 0.9679, 0.4593, 0.9608], ["Al", 0.9762, 0.3058, 0.948], ["O", 0.7519, 0.2931, 0.6762], ["O", 0.0029, 0.2415, 0.7404], ["O", 0.1459, 0.3494, 0.6246], ["O", 0.8308, 0.6682, 0.6252], ["Al", 0.8963, 0.2252, 0.7716], ["P", 0.4176, 0.8195, 0.7025], ["O", 0.3335, 0.5862, 0.8703], ["Al", 0.5951, 0.6917, 0.7278], ["P", 0.0595, 0.7371, 0.8878], ["Al", 0.8482, 0.0094, 0.9405], ["O", 0.9903, 0.1802, 0.9256], ["O", 0.6677, 0.8857, 0.6257], ["O", 0.2167, 0.3037, 0.8385], ["Al", 0.4613, 0.6642, 0.7847], ["Al", 0.2061, 0.8121, 0.6612], ["Al", 0.8954, 0.8945, 0.6989], ["N", 0.3402, 0.1353, 0.6282], ["O", 0.56, 0.5477, 0.9552], ["N", 0.2899, 0.9338, 0.8312], ["O", 0.4741, 0.0271, 0.9623], ["P", 0.8909, 0.7407, 0.8035], ["P", 0.193, 0.0741, 0.6467], ["Al", 0.7257, 0.8798, 0.8897], ["O", 0.8094, 0.6163, 0.9649], ["O", 0.7424, 0.7566, 0.7096], ["O", 0.2861, 0.7646, 0.7216], ["O", 0.4312, 0.2757, 0.7545], ["Al", 0.7476, 0.6865, 0.6566], ["O", 0.7828, 0.9215, 0.8543], ["O", 0.5102, 0.5147, 0.7366], ["O", 0.3232, 0.4885, 0.666], ["N", 0.0889, 0.6607, 0.7519], ["Al", 0.9138, 0.2035, 0.7085], ["O", 0.8551, 0.1578, 0.6322], ["O", 0.0616, 0.6729, 0.6768], ["P", 0.9151, 0.9899, 0.8343], ["P", 0.3234, 0.0868, 0.8339], ["Al", 0.6299, 0.1143, 0.6893], ["O", 0.8379, 0.5027, 0.7242], ["O", 0.4824, 0.7302, 0.7084], ["O", 0.9359, 0.7543, 0.8808], ["O", 0.7405, 0.0337, 0.9055], ["O", 0.8547, 0.8681, 0.6613], ["Al", 0.5975, 0.6275, 0.8244], ["Al", 0.7166, 0.417, 0.6952], ["O", 0.6057, 0.2623, 0.6251], ["Al", 0.344, 0.2503, 0.8924], ["O", 0.4468, 0.5133, 0.8034], ["P", 0.3645, 0.8608, 0.9453], ["O", 0.1447, 0.3232, 0.9617], ["O", 0.4963, 0.0755, 0.7656], ["O", 0.1615, 0.8995, 0.8964], ["O", 0.2239, 0.6862, 0.8194], ["Al", 0.3613, 0.1062, 0.771], ["O", 0.7528, 0.6299, 0.8183], ["O", 0.5503, 0.5758, 0.8586], ["N", 0.4001, 0.7403, 0.9574], ["O", 0.0178, 0.2405, 0.8728], ["O", 0.8859, 0.375, 0.774], ["O", 0.6539, 0.9952, 0.6686], ["P", 0.1616, 0.7765, 0.8307], ["O", 0.5829, 0.7721, 0.8116], ["N", 0.3902, 0.8979, 0.9142], ["O", 0.0738, 0.0176, 0.6252], ["O", 0.0017, 0.8295, 0.7161], ["O", 0.2255, 0.8323, 0.9606], ["N", 0.7505, 0.0496, 0.7714], ["O", 0.1324, 0.7676, 0.6272], ["N", 0.9328, 0.46, 0.6285], ["O", 0.0343, 0.0017, 0.8537], ["Al", 0.8906, 0.1954, 0.898], ["N", 0.024, 0.7621, 0.82], ["O", 0.001, 0.0211, 0.9614], ["Al", 0.3522, 0.0149, 0.8949], ["O", 0.0729, 0.4161, 0.8365], ["O", 0.0113, 0.3154, 0.6782], ["O", 0.8986, 0.0542, 0.6927], ["N", 0.1328, 0.6985, 0.8634], ["N", 0.8, 0.5763, 0.6745], ["O", 0.8346, 0.1511, 0.9638], ["O", 0.5139, 0.9704, 0.7145], ["Al", 0.0301, 0.9558, 0.8902], ["P", 0.4428, 0.3598, 0.7286], ["Al", 0.9057, 0.5298, 0.7602], ["O", 0.8779, 0.915, 0.9104], ["O", 0.4536, 0.4697, 0.6239], ["Al", 0.5444, 0.7195, 0.9405], ["O", 0.2914, 0.3167, 0.7194], ["O", 0.5363, 0.3449, 0.7061], ["O", 0.1892, 0.9644, 0.6666], ["P", 0.0643, 0.2742, 0.8419], ["N", 0.3596, 0.1399, 0.8651], ["O", 0.4801, 0.9984, 0.6251], ["Al", 0.8904, 0.317, 0.6515], ["O", 0.3056, 0.1764, 0.9624], ["O", 0.1956, 0.9783, 0.7619], ["N", 0.3473, 0.1818, 0.8079], ["O", 0.4362, 0.1823, 0.9138], ["P", 0.4343, 0.5665, 0.644], ["O", 0.6076, 0.7554, 0.7617], ["N", 0.5617, 0.7101, 0.9024], ["Al", 0.6247, 0.0634, 0.749], ["Al", 0.8036, 0.9973, 0.654], ["Al", 0.899, 0.4909, 0.9278], ["Al", 0.7215, 0.8903, 0.7866], ["P", 0.4817, 0.1363, 0.6383], ["O", 0.897, 0.3403, 0.9152], ["O", 0.1894, 0.1874, 0.6642], ["O", 0.1961, 0.5093, 0.7325], ["P", 0.2188, 0.6459, 0.7454], ["O", 0.2077, 0.3332, 0.7783], ["O", 0.6965, 0.8536, 0.9585], ["O", 0.5743, 0.6576, 0.6585], ["O", 0.7435, 0.1698, 0.72], ["O", 0.3989, 0.4311, 0.8973], ["Al", 0.9374, 0.6564, 0.7024], ["N", 0.9545, 0.1454, 0.8229], ["P", 0.4595, 0.5776, 0.8825], ["N", 0.8789, 0.891, 0.8061], ["O", 0.1766, 0.1342, 0.908], ["O", 0.4049, 0.6745, 0.6269], ["Al", 0.3088, 0.3312, 0.8052], ["Al", 0.1976, 0.5818, 0.8498], ["Al", 0.5192, 0.872, 0.6453], ["O", 0.4895, 0.1219, 0.6695], ["Al", 0.1622, 0.3313, 0.6596], ["Al", 0.0625, 0.8194, 0.7524], ["N", 0.6169, 0.3443, 0.9631]]}, "definitions": "The barrier for holes is the channel's valence edge less the insulator's, and that for electrons is the insulator's conduction edge less the channel's. By our own rule, the glass's valence edge passes over one filled level for every 20 anions, which in oxides usually puts it 0.2 to 0.7 eV under the highest, and with nitrogen can put it further. Its conduction edge passes over up to as many empty levels that are spread over fewer than ten atoms.", "run_times": ["r²SCAN and HSE06 on the channel's crystal (4 atoms): 11 s on 16 vCPUs (Intel Xeon).", "melt, quench and vibrations of the glass with PET-MAD, 6 runs (124 atoms): 2,501 to 3,878 s each on 4 vCPUs (AMD EPYC).", "r²SCAN relaxation of the glass in the DFT code, with no result: 490 s on 16 vCPUs (AMD EPYC).", "r²SCAN relaxation of the glass in the DFT code, 5 runs (124 atoms): 137 to 639 s each on 16 vCPUs (AMD EPYC, Intel Xeon).", "levels of the glass in the DFT code, once with HSE06 and twice with dielectric-dependent PBE0, 5 runs (124 atoms): 275 to 409 s each on 16 vCPUs (AMD EPYC, Intel Xeon).", "melt and quench of the insulator on the channel with PET-MAD, 10 runs (308 atoms): 1,383 to 1,779 s each on 16 vCPUs (AMD EPYC, Intel Xeon).", "r²SCAN relaxation of the stack in the DFT code, 10 runs (398 atoms): 393 to 882 s each on 16 vCPUs (AMD EPYC, Intel Xeon)."]}